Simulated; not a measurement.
{"formula": "AgMnAs2O7", "space_group": "C2", "property": "magnetic ground state among collinear orders", "method": {"name": "r²SCAN+U (U = 1.7 eV on Mn)", "program": "dft", "known_error": "On oxides and halides with a U in our tests, it told rightly whether a magnet has a net moment or is an antiferromagnet in 158 of 184, missed measured ordered moments by 0.3 μB on average, and gave an order to 10 of 11 that really have none. Its competing phases and elements may have used one too. Put on one zero, their energies agreed within 0.13 meV per atom in nine of ten, but about one magnetic run in fifty ended in another state."}, "notes": ["The moments are spins alone, and a site's is that within a sphere whose radius is about 0.4 of its atom's shortest bond.", "A label such as O4 counts that element's sites, in the structure's order.", "In our tests on oxides, the gap in r²SCAN with a U missed measured ones by 0.5 eV on average, and was about as often too wide as too narrow."], "caution": "Some of these results are doubtful; see the notes after them.", "values": {"magnetic_order": "antiferromagnetic", "kind_of_order_is_decided_in_this_method": false, "net_moment_μB_per_formula_unit": 0.0, "site_moments_μB": {"Ag": [0.07, -0.07], "Mn": [3.48, -3.48], "O4": [0.04, -0.04]}, "list_of_orders": [{"order": "the ground state's order (spins opposed in all of the Mn–Mn pairs at 4.75 Å and all at 5.50 Å)", "energy_meV_per_magnetic_atom": -0.8}, {"order": "parallel spins", "energy_meV_per_magnetic_atom": 0}, {"order": "spins opposed in none of the Mn–Mn pairs at 4.75 Å and all at 5.50 Å", "energy_meV_per_magnetic_atom": 2.5}, {"order": "spins opposed in all of the Mn–Mn pairs at 4.75 Å and none at 5.50 Å", "energy_meV_per_magnetic_atom": 2.6}]}, "structure": {"cell": {"a": 6.847, "b": 8.619, "c": 4.747, "beta": 98.81}, "sites": [["Ag", "2a", 0, 0, 0], ["Mn", "2a", 0, 0.3879, 0], ["As", "4c", 0.2195, 0.7268, 0.4156], ["O", "2b", 0, 0.8094, 0.5], ["O", "4c", 0.1262, 0.2165, 0.2759], ["O", "4c", 0.1741, 0.5605, 0.2444], ["O", "4c", 0.2203, 0.3755, 0.7938]], "relaxed_in": "r²SCAN+U (U = 1.7 eV on Mn)", "starting_structure": "a calculated one from the Open Quantum Materials Database"}, "ground_state": {"method": "r²SCAN+U", "program": "dft", "energy_above_hull_meV_per_atom": 24}, "notes_on_the_results": {"notes": ["By their coarse meshes of k-points, the list's energies can be several meV off.", "The magnetic order is undecided, since the lowest states are too close to rank with confidence. One of them has a net moment of 4.0 μB per formula unit, and the values are for another. Spins are opposed in all of the Mn–Mn pairs at 4.75 Å and in all at 5.50 Å.", "This is the lowest state found from seven collinear starts. The list's distances and energies, per Mn, are from rougher runs with fewer k-points, on the structure relaxed from parallel spins. With the full k-points, and relaxed only where that promised a gain, this state lies 0.8 meV per Mn below parallel spins. Relaxing this order promised next to no gain, so its structure is the one to which the parallel start relaxed. The gap depends on the order: in r²SCAN+U and on the same k-points, another state, with a net moment of 4.0 μB per formula unit, has a gap that is 0.20 eV narrower. The list leaves out further states, from +2.8 up.", "The electrons with a U may settle in several states, and this is the lowest that a search found in this cell."]}}